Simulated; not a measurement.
{"step": "Ir(CH2CHCH2)* → Ir(CH2CHCH)* + H*", "face": "Ir(111)", "about": "Part of a network of reactions for the thermal atomic layer deposition of Ir on itself. The slab was cut from the crystal at rev-vdW-DF2's lattice (a = 3.859 Å), and is 11.1 Å thick, with its lowest 67% of atoms held. In rev-vdW-DF2's tests of this slab with Cl, CO and an adatom, a finer k-mesh than the energies' moved an energy of adsorption by up to 0.02 eV (1.0%), a wider cell (where the site was the same) by 0.05 eV (2.3%), and more held layers by 0.06 eV (2.9%), where the percentages are of those energies' mean size.", "method": "Plane-wave PAW DFT in our DFT code. rev-vdW-DF2 made the structures and vibrations, from starts that learned potentials proposed, and r²SCAN+rVV10, optB88-vdW and RPBE are single points on those structures. optB88-vdW is close kin to rev-vdW-DF2, so their agreement shows little, and RPBE has no dispersion, so it binds large fragments too weakly. A star marks what is adsorbed. Each fragment is alone in its cell on a clean face, where a film that grows is crowded and rough. Energies are electronic, with no zero-point energy unless they say so. The slab is Ir96, with its lowest 64 atoms held, in a cell of 1.03 nm² by 30 Å, with a dipole correction. Its k-mesh is 2×2 shifted for structures and 3×3 shifted for energies, which are extrapolated from a Gaussian smearing of 0.2 eV. Each energy had a search for lower electronic states. rev-vdW-DF2's also tested for a magnet, and the other methods have spin only where it found one. Wavenumbers are with the slab held still, so by the reduced mass the stretch of a bond to one of its atoms is too low, by up to about half where that atom is much the lighter. Reactants and products are each at their lowest found, and apart, from runs that aren't among those timed here. Atoms count as bonded within 1.22 times the sum of their covalent radii plus 0.1 Å, and hollows of different stacking aren't told apart.", "search": "The learned potential PET-MAD began 18 scans and 40 guesses with the bonds half made, and refined the lowest, which it also tried at 24 other places. Another learned potential climbed from 32 copies of the lowest tops. DFT tried 4 of the lowest paths, and a lower one may exist. Moves between sites and conformers are taken to be faster than the step. One calculator jumped between all these structures, which is the likely cause of any warning on its trajectory's energy.", "known_errors": ["Against 15 barriers of small molecules on Ru, Rh, Ir and NiAl, derived from measurements (three are those of functionals that match molecular beams, one of them RPBE), the mean absolute error was 0.41 eV (46% of the mean size) in rev-vdW-DF2, 0.50 (55%) in r²SCAN+rVV10, 0.35 (39%) in optB88-vdW and 0.16 (18%) in RPBE. On average rev-vdW-DF2 put the 7 from the gas 0.56 eV (77%) too low, the 5 splittings on the surface 0.29 eV (31%) too low and the 3 recombinations 0.28 eV (22%) too high. In rev-vdW-DF2, 29 differences between them of over 0.2 eV (0.87 on average) were 58% off, and 86% had the right sign. So rev-vdW-DF2 missed our pass mark (0.2 eV and 25%, with differences under 50% off and 85% right in sign). RPBE met it. Trends between faces are barely tested. No measured case had a halogen, a precursor or a large ligand, or was on Mo or a silicide.", "In all 26 whole reactions that were checked against tabulated enthalpies (of metal halides, carbonyls and RuO₄), all four methods put the way from the gaseous precursor to the film too far uphill, by a mean 1.6 to 1.9 eV a molecule (47% to 57% of the mean size). Their spread doesn't show this error, and how it's shared among the steps is unknown.", "A random 162 steps were searched again on PET-MAD alone, about three times as hard and from another seed. In rev-vdW-DF2 its top was over 0.1 eV lower (about 14% of a typical barrier) in 24, and that much higher in 11. Only 10 of the lower ones were converged saddles that lead to the products, and those were at most 0.5 eV lower.", "As a test of the program alone, VASP made r²SCAN+rVV10 single points on the same structures for 1099 steps of smaller fragments without spin. Its barriers differed from our DFT code's by a mean 0.004 eV (0.6% of their mean size), and by at most 0.03."], "outcome": "The top is a saddle that was converged on DFT's forces, with a negative curvature along its mode. DFT relaxations from its two sides gave the structures before and after it. Those could stop at 0.05 eV/Å, so either may be a shelf and no true minimum.", "top_above_the_reactants_eV": {"rev-vdW-DF2": 0.88, "r²SCAN+rVV10": 0.84, "optB88-vdW": 0.98, "RPBE": 1.18, "range": "0.34 eV, 35% of their mean size (0.14 eV without RPBE)"}, "reaction_energy_eV": {"rev-vdW-DF2": 0.27, "r²SCAN+rVV10": 0.2, "optB88-vdW": 0.33, "RPBE": 0.59, "range": "0.39 eV, 112% of their mean size (0.13 eV without RPBE)", "signs": "agree"}, "rates": {"about": "By transition-state theory, at kT/h over the highest in free energy of the top and the two sides, with no tunnelling, diffusion or count of equivalent paths. Where two fragments meet, a constant is per site, and is to be multiplied by both coverages. The adsorbate's atoms vibrate harmonically on a rigid slab, with imaginary modes and those under 50 cm⁻¹ raised to that, which understates the entropy of what is loosely bound.", "°C": [200, 300, 400], "forward": {"rev-vdW-DF2_zero_point_change_to_the_top_eV": -0.14, "rev-vdW-DF2_prefactor_over_the_top_at_300_°C_per_s": "9.7e+11", "log10_rate_constant_per_s": {"rev-vdW-DF2": [4.0, 5.5, 6.5], "r²SCAN+rVV10": [4.5, 5.8, 6.8], "optB88-vdW": [3.0, 4.6, 5.7], "RPBE": [0.8, 2.8, 4.2], "range": [3.7, 3.0, 2.6], "range_without_RPBE": [1.5, 1.2, 1.1]}}, "backward": {"rev-vdW-DF2_zero_point_change_to_the_top_eV": -0.02, "rev-vdW-DF2_prefactor_over_the_top_at_300_°C_per_s": "5.3e+12", "log10_rate_constant_per_s": {"rev-vdW-DF2": [6.4, 7.5, 8.3], "r²SCAN+rVV10": [6.1, 7.3, 8.1], "optB88-vdW": [6.0, 7.2, 8.0], "RPBE": [6.5, 7.6, 8.4], "range": [0.5, 0.4, 0.4], "range_without_RPBE": [0.4, 0.3, 0.3]}}}, "in_rev-vdW-DF2": {"apart": {"Ir(CH2CHCH2)*": "Ir to 3 Ir", "Ir(CH2CHCH)*": "Ir to 3 Ir; C to 1 Ir", "H*": "H to 1 Ir"}, "along_the_path": {"before": {"eV_against_the_top_on_the_structures_mesh": -0.88, "parting_C7–H8_Å": 1.09, "bonded": "Ir to 3 Ir"}, "top": {"eV_against_the_top_on_the_structures_mesh": 0.0, "parting_C7–H8_Å": 1.45, "bonded": "Ir to 3 Ir; C to 1 Ir; H to 1 Ir"}, "after": {"eV_against_the_top_on_the_structures_mesh": -0.43, "parting_C7–H8_Å": 2.48, "bonded": "Ir to 3 Ir; C to 1 Ir; H to 2 Ir"}}, "at_the_top": {"bonds_to_the_slab_Å": {"Ir1–Ir(s)": [2.52, 2.54, 2.59], "C7–Ir(s)": [2.12], "H8–Ir(s)": [1.66]}, "own_bonds_Å": {"Ir1–C2": 2.13, "C2–H3": 1.09, "C2–H4": 1.1, "Ir1–C5": 2.13, "C2–C5": 1.44, "C5–H6": 1.09, "Ir1–C7": 2.25, "C5–C7": 1.44, "C7–H9": 1.09}, "bader_charge_e": 0.1, "bader_charges_e": {"Ir1": 0.18, "C2": -0.13, "H3": 0.05, "H4": 0.05, "C5": -0.06, "H6": 0.07, "C7": -0.18, "H8": 0.06, "H9": 0.07}, "work_function_eV": {"clean": 5.75, "with_it": 4.75}, "d_band_centre_of_the_bonded_atoms_when_clean_eV": -2.13, "largest_move_of_a_slab_atom_Å": 0.25, "wavenumbers_cm-1": "618i 69 82 132 140 214 224 369 424 478 529 615 706 882 910 919 955 1139 1148 1188 1349 1423 1898 3001 3024 3060 3092", "structure_Å": "Ir1 0.00 0.00 1.97; C2 -0.68 0.10 3.99; H3 -0.58 -0.81 4.58; H4 -0.27 1.01 4.45; C5 -1.80 0.20 3.09; H6 -2.52 -0.61 2.96; C7 -1.79 1.35 2.22; H8 -3.14 1.63 1.80; H9 -1.40 2.28 2.64; Ir(s) -1.26 -0.92 -0.01; Ir(s) 1.57 -0.86 0.09; Ir(s) 0.20 1.60 0.00; Ir(s) -2.56 1.52 0.25"}}, "run_times": ["a search for a fragment's poses with the learned potential PET-MAD (105 atoms): 838 s on 16 vCPUs (AMD EPYC).", "a search for a step's saddles with the learned potential PET-MAD (105 atoms): 832 s on 16 vCPUs (AMD EPYC).", "rev-vdW-DF2 search for a saddle and its ends in our DFT code, with the learned potential PET-MAD choosing the steps, 2 runs (105 atoms): 1,205 to 1,856 s each on 16 vCPUs (AMD EPYC).", "rev-vdW-DF2 relaxation of a slab in our DFT code (96 atoms): 58 s on 16 vCPUs (AMD EPYC).", "rev-vdW-DF2 single point on a slab in our DFT code, with a search for lower electronic states, 3 runs (96 to 105 atoms): 37 to 830 s each on 16 vCPUs (AMD EPYC).", "r²SCAN+rVV10 single point on a slab in our DFT code, with a search for lower electronic states, 2 runs (96 to 105 atoms): 276 to 554 s each on 16 vCPUs (AMD EPYC).", "optB88-vdW single point on a slab in our DFT code, with a search for lower electronic states, 2 runs (96 to 105 atoms): 70 to 118 s each on 16 vCPUs (AMD EPYC).", "RPBE single point on a slab in our DFT code, with a search for lower electronic states, 2 runs (96 to 105 atoms): 52 to 117 s each on 16 vCPUs (AMD EPYC).", "searches for saddles and their ends with a learned potential, and not DFT (105 atoms): 16 s on one shared H100.", "rev-vdW-DF2 force constants of an adsorbate by finite differences in our DFT code, 2 runs (105 atoms): 927 to 1,190 s each on 16 vCPUs (AMD EPYC)."]}